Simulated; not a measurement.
{"formula": "KY(SO4)2", "space_group": "R-3", "property": "Bader charges", "method": {"name": "r²SCAN, with Bader's analysis of the density", "program": "our DFT code", "known_error": "In our tests on over 100 crystals, our DFT code's and VASP's mean charges of an element differed by 0.01 e in the median, and by about 0.3 e at most, in perchlorates, where our DFT code's match a calculation with all the electrons."}, "notes": ["A Bader charge is not an oxidation state: in a salt it's usually smaller, and in an alloy it also counts how the atoms share the space.", "Our own script averages the atoms' charges, and gives any maximum of the density on a bond between two like atoms of a non-metal or metalloid to those atoms.", "The remaining notes are on the crystal's structure and ground state.", "The gap in r²SCAN is typically 20 to 30% too narrow, by our tests."], "caution": "The crystal's structure or ground state is in some doubt; see the notes after the results.", "values": {"mean_charges_e": {"K": 0.91, "Y": 2.39, "S": 4.09, "O": -1.44}, "mean_basin_volumes_Å3": {"K": 20.2, "Y": 12.6, "S": 3.5, "O": 16.5}}, "structure": {"cell": {"a": 5.096, "c": 22.953}, "sites": [["K", "3a", 0, 0, 0], ["Y", "3b", 0, 0, 0.5], ["S", "6c", 0, 0, 0.2482], ["O", "6c", 0, 0, 0.3111], ["O", "18f", 0.0158, 0.2811, 0.225]], "relaxed_in": "r²SCAN", "starting_structure": "a calculated one, made by putting other elements into a structure from the Materials Project or the Crystallography Open Database and relaxing it with the learned potential PET-OMat"}, "ground_state": {"method": "r²SCAN", "program": "our DFT code", "energy_above_hull_meV_per_atom": 19, "magnetic_order": "none"}, "notes_on_the_results": {"notes": ["The remaining notes are on the crystal's structure and ground state.", "The crystal lies 19 meV per atom above another structure of this formula, one built by analogy with a form of KNdS₂O₈, in space group P-1."]}, "run_times": {"this_property": ["Our DFT code, r²SCAN single point with Bader charges (12 atoms, 256 k-points): 40 s on 4 vCPUs (Intel Xeon)."]}}